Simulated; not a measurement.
{"formula": "TiNi4Si2", "space_group": "P4_2/mnm", "property": "electric field gradients and quadrupole couplings", "method": {"name": "r²SCAN", "program": "our DFT code", "known_error": "In our tests on 74 crystals, none a known magnet or with a U, 83 quadrupole couplings lay typically 10% from the measured ones, but small ones can be far off, and in four salts with nearly degenerate d orbitals Fe's Mössbauer splittings were mostly 1.6 to 3 times too large."}, "notes": ["The gradients are for atoms at rest. Vzz is the tensor's principal value of largest size. A coupling is the size of eQVzz/h, for the isotope's tabulated quadrupole moment Q (Stone, IAEA, INDC(NDS)-0833, 2021).", "The gradient at Ni is less sure than the known error says. In our repeats of gradients over 0.3 × 10²¹ V/m² that passed our other checks, our DFT code's and VASP's sizes differed by over a quarter at 17 of 48 sites of Ni and 12 of 44 of Ir, against 4% of all others.", "The gradients are those of the magnetic state, whose order, uneven filling of the orbitals or slight distortion can give a site a gradient or an asymmetry that the structure's symmetry forbids. Where it makes a site's atoms differ, the largest is given. An NQR line leaves out the hyperfine field of that order, which would split it."], "caution": "Some of these results are doubtful; see the notes after them.", "structure": {"cell": {"a": 6.771, "c": 3.637}, "sites": [["Ti", "2a", 0, 0, 0], ["Ni", "8i", 0.1579, 0.5899, 0], ["Si", "4f", 0.2809, 0.2809, 0]], "relaxed_in": "r²SCAN", "starting_structure": "a calculated one from the Alexandria database"}, "values": {"sites": {"Ti": {"Vzz_1e21_V_per_m2": -2.13, "asymmetry": 0.12, "Vzz_axis": "at right angles to c (towards a neighbouring Si)", "isotope": "49Ti", "quadrupole_coupling_size_MHz": 12.7, "highest_NQR_line_MHz": 2.72}, "Ni": {"Vzz_1e21_V_per_m2": 1.78, "asymmetry": 0.38, "isotope": "61Ni", "quadrupole_coupling_size_MHz": 6.95, "highest_NQR_line_MHz": 3.56}, "Si": {"Vzz_1e21_V_per_m2": 1.97, "asymmetry": 0.72}}}, "ground_state": {"method": "r²SCAN", "program": "our DFT code", "energy_above_hull_meV_per_atom": 109, "magnetic_order": "antiferromagnetic"}, "notes_on_the_results": {"notes": ["Among the atoms of Ti, Vzz lies along 2 different directions.", "At Ni and Si, a coarser mesh of k-points may change the gradient by up to a quarter, or by 0.04 × 10²¹ V/m² where it is small.", "The remaining notes are on the crystal's structure and ground state.", "DFT often gives a metal weak moments that the real one lacks, so this one's may not be real."]}, "run_times": {"this_property": ["Our DFT code, r²SCAN single point with electric field gradients, 2 runs (28 atoms, spin-polarised): 81 s (144 k-points) and 3.5 min (336 k-points) on 16 vCPUs (Intel Xeon)."]}}